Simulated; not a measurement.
{"material": "amorphous Ga₀.₇La₀.₃O₁.₅ on Si", "family": "amorphous insulators on silicon, germanium and other cubic channels", "design": {"channel": "Si", "host": "Ga", "guest": "La", "share": 0.3, "nitrogen": 0}, "what": "one periodic stack of amorphous Ga₀.₇La₀.₃O₁.₅ and Si(001), with two interfaces", "formula": "Ga35La15O91Si88", "method": "A stack is periodic, with two abrupt interfaces on Si(001), and has no native oxide, interlayer, hydrogen or fixed charge. The insulator has just enough extra anions to take the electrons of the faces' cut bonds. The insulator was melted and quenched between the faces by the learned potential PET-MAD, with every mass set to 25 u, under restraints that keep the channel whole, its back bonds free of anions, the anions apart and the film unpolarised. Then r²SCAN relaxed it for up to about eight steps at one k-point, with the channel's inner planes held, and lined up the two sides by the potentials at their atoms. The insulator's edges are medians over 6 cells of the glass alone, which PET-MAD quenched and r²SCAN relaxed. They are from PBE0 with 1/ε∞ of exact exchange, in one snapshot of PET-MAD's zero-point and 300 K vibrations. The channel's edges are HSE06's at r²SCAN's lattice, with the valence edge raised as spin–orbit coupling raises r²SCAN's. The code is our DFT code, but for the channel's lattice and spin–orbit shift and the glass's ε∞, which are VASP's.", "check_against_measurements": {"summary": "This method failed its check, against internal photoemission from one group on 12 channels and photoemission from seven groups on silicon. Between channels, a change in the insulator's conduction edge over the channel's valence edge was 0.68 eV off (root mean square), where 0.5 was allowed and predicting no change gives 0.70. A change of insulator was 0.69 eV off for electrons, against 0.64, and 0.87 for holes, against 0.92. Without silica, both were about twice as far off as predicting no change. Against internal photoemission, the conduction edges of insulators other than silica lay 0.5 eV too low on silicon, on average, and 0.5 eV too high on germanium. Barriers for holes were 0.7 eV too high on average, and Al₂O₃'s and HfO₂'s on silicon 0.9 to 2.3 eV too high. Nine of the alloy channels weren't compared, SiGe among them. The channel's gap, which the barrier for electrons subtracts, is unchecked, as are the density, the permittivity and the bonds.", "properties": {}}, "caveats": ["The potential feels no long-range field, and it sets where the ions near the interface end up, and so the interface's dipole. Melting eight pairs again in r²SCAN moved their mean barriers by up to 0.7 eV, and the standard errors leave that out.", "A stack has a gap if r²SCAN gives it over 0.3 eV at its one k-point. The others are averaged in, and the mean is unsound if they are the majority.", "By our own rule, a cell is partly crystallised if its cations' strongest Bragg peak is over half a perfect crystal's. Glassy ones have 0.15 to 0.4 of it, and some lie between.", "The hybrid's gaps of these glasses can miss those of real films by about 2 eV either way. Silica's is 9.9 eV against a measured 8.9 (Afanas'ev and Stesmans, 2000)."], "this_stack": {"electron_barrier_ev": 0.871, "hole_barrier_ev": 3.077, "r2scan_gap_at_one_k_point_ev": 1.121}, "mean_of_all_stacks": {"electron_barrier_ev": 0.481, "hole_barrier_ev": 3.467, "percent_with_a_gap": 90.0}, "partly_crystallised": false, "strongest_bragg_peak_of_the_cations": 0.268, "mean_atom_of_the_channel_faces": {"bonds_to_insulator_anions": 2.0, "bonds_to_insulator_cations": 0.0, "bonds_along_the_face": 0.0, "share_with_under_four_bonds": 0.0}, "largest_force_left_ev_angstrom": 0.06, "quench_ps": 14.4, "structure_from_learned_potential": {"lattice_angstrom": [[10.88, 0.0, 0.0], [0.0, 10.88, 0.0], [0.0, 0.0, 32.542]], "sites_fractional": [["Si", 0.9838, 0.9811, 0.4176], ["Si", 0.2757, 0.2552, 0.4202], ["Si", 0.0028, 0.4673, 0.4219], ["Si", 0.2743, 0.774, 0.4205], ["Si", 0.4948, 0.9689, 0.4179], ["Si", 0.7833, 0.2708, 0.4228], ["Si", 0.4762, 0.4778, 0.4164], ["Si", 0.7743, 0.7693, 0.4148], ["Si", 0.1309, 0.3609, 0.3765], ["Si", 0.387, 0.1192, 0.3785], ["Si", 0.1299, 0.8751, 0.3779], ["Si", 0.3697, 0.6234, 0.3767], ["Si", 0.6327, 0.3726, 0.3801], ["Si", 0.8769, 0.1262, 0.3772], ["Si", 0.6285, 0.8677, 0.3727], ["Si", 0.8903, 0.6181, 0.3806], ["Si", 0.0006, 0.247, 0.3341], ["Si", 0.2523, 0.0035, 0.3357], ["Si", 0.0034, 0.7487, 0.3359], ["Si", 0.2459, 0.4974, 0.3347], ["Si", 0.5049, 0.2505, 0.3361], ["Si", 0.7501, 0.0029, 0.3342], ["Si", 0.4977, 0.7449, 0.3337], ["Si", 0.7532, 0.5032, 0.337], ["Si", 0.125, 0.125, 0.2925], ["Si", 0.375, 0.375, 0.2925], ["Si", 0.125, 0.625, 0.2925], ["Si", 0.375, 0.875, 0.2925], ["Si", 0.625, 0.125, 0.2925], ["Si", 0.875, 0.375, 0.2925], ["Si", 0.625, 0.625, 0.2925], ["Si", 0.875, 0.875, 0.2925], ["Si", 0.0, 0.0, 0.2507], ["Si", 0.25, 0.25, 0.2507], ["Si", 0.0, 0.5, 0.2507], ["Si", 0.25, 0.75, 0.2507], ["Si", 0.5, 0.0, 0.2507], ["Si", 0.75, 0.25, 0.2507], ["Si", 0.5, 0.5, 0.2507], ["Si", 0.75, 0.75, 0.2507], ["Si", 0.125, 0.375, 0.209], ["Si", 0.375, 0.125, 0.209], ["Si", 0.125, 0.875, 0.209], ["Si", 0.375, 0.625, 0.209], ["Si", 0.625, 0.375, 0.209], ["Si", 0.875, 0.125, 0.209], ["Si", 0.625, 0.875, 0.209], ["Si", 0.875, 0.625, 0.209], ["Si", 0.0, 0.25, 0.1672], ["Si", 0.25, 0.0, 0.1672], ["Si", 0.0, 0.75, 0.1672], ["Si", 0.25, 0.5, 0.1672], ["Si", 0.5, 0.25, 0.1672], ["Si", 0.75, 0.0, 0.1672], ["Si", 0.5, 0.75, 0.1672], ["Si", 0.75, 0.5, 0.1672], ["Si", 0.125, 0.125, 0.1254], ["Si", 0.375, 0.375, 0.1254], ["Si", 0.125, 0.625, 0.1254], ["Si", 0.375, 0.875, 0.1254], ["Si", 0.625, 0.125, 0.1254], ["Si", 0.875, 0.375, 0.1254], ["Si", 0.625, 0.625, 0.1254], ["Si", 0.875, 0.875, 0.1254], ["Si", 0.9945, 0.0036, 0.0823], ["Si", 0.2567, 0.2497, 0.0831], ["Si", 0.0063, 0.4926, 0.0838], ["Si", 0.2491, 0.7542, 0.0837], ["Si", 0.5022, 0.996, 0.0826], ["Si", 0.7572, 0.2441, 0.083], ["Si", 0.4989, 0.4966, 0.0844], ["Si", 0.7542, 0.7482, 0.0835], ["Si", 0.1416, 0.3795, 0.0401], ["Si", 0.3787, 0.1226, 0.0407], ["Si", 0.1196, 0.8778, 0.0422], ["Si", 0.3784, 0.6283, 0.0437], ["Si", 0.6243, 0.3654, 0.0449], ["Si", 0.8793, 0.128, 0.035], ["Si", 0.6351, 0.8762, 0.0405], ["Si", 0.8796, 0.6165, 0.0439], ["Si", 0.0371, 0.2427, 0.9978], ["Si", 0.2261, 0.0223, 0.0018], ["Si", 0.0168, 0.7262, 0.0031], ["Si", 0.2404, 0.535, 0.9977], ["Si", 0.5256, 0.2264, 0.9994], ["Si", 0.7344, 0.0113, 0.9933], ["Si", 0.53, 0.7236, 0.0041], ["Si", 0.7317, 0.5076, 0.0057], ["O", 0.4814, 0.7499, 0.9575], ["O", 0.0123, 0.3251, 0.9565], ["La", 0.1903, 0.1055, 0.7266], ["O", 0.2768, 0.9591, 0.9605], ["Ga", 0.9015, 0.9327, 0.7441], ["O", 0.7916, 0.074, 0.7011], ["O", 0.4452, 0.9956, 0.9016], ["Ga", 0.9517, 0.7683, 0.5763], ["O", 0.4057, 0.7122, 0.6823], ["O", 0.4826, 0.8979, 0.7437], ["O", 0.2757, 0.7922, 0.9008], ["O", 0.0729, 0.6591, 0.601], ["Ga", 0.7365, 0.2326, 0.6367], ["O", 0.3787, 0.2124, 0.7586], ["O", 0.1805, 0.5212, 0.6552], ["Ga", 0.1658, 0.7954, 0.5151], ["Ga", 0.6412, 0.7123, 0.8314], ["O", 0.0894, 0.4968, 0.4607], ["La", 0.2132, 0.0112, 0.8845], ["O", 0.3076, 0.0117, 0.8105], ["La", 0.1662, 0.3471, 0.8766], ["Ga", 0.8879, 0.9842, 0.6579], ["Ga", 0.8841, 0.8497, 0.9207], ["O", 0.0847, 0.1616, 0.5411], ["O", 0.3309, 0.2128, 0.8671], ["La", 0.5529, 0.4942, 0.6449], ["Ga", 0.3968, 0.869, 0.9323], ["O", 0.6861, 0.1202, 0.5431], ["Ga", 0.4377, 0.3748, 0.7494], ["Ga", 0.92, 0.1885, 0.7122], ["O", 0.2974, 0.756, 0.8011], ["Ga", 0.6053, 0.6496, 0.4897], ["La", 0.633, 0.7328, 0.7336], ["O", 0.2245, 0.7252, 0.4651], ["O", 0.5752, 0.2135, 0.6538], ["O", 0.7136, 0.3819, 0.6054], ["O", 0.7563, 0.8632, 0.5597], ["O", 0.5226, 0.6564, 0.7929], ["O", 0.5018, 0.5457, 0.4611], ["La", 0.7495, 0.9927, 0.4903], ["Ga", 0.8653, 0.3551, 0.9311], ["La", 0.5191, 0.4946, 0.9262], ["O", 0.367, 0.5013, 0.6036], ["Ga", 0.0548, 0.3151, 0.5606], ["La", 0.4174, 0.7923, 0.5843], ["Ga", 0.4554, 0.1108, 0.6314], ["O", 0.1335, 0.1319, 0.9847], ["O", 0.6546, 0.1503, 0.7961], ["O", 0.0885, 0.3031, 0.707], ["O", 0.7603, 0.699, 0.7911], ["Ga", 0.8292, 0.4503, 0.7043], ["O", 0.9777, 0.8855, 0.6182], ["Ga", 0.9163, 0.6582, 0.7802], ["Ga", 0.3776, 0.5996, 0.8142], ["O", 0.2996, 0.5212, 0.9508], ["Ga", 0.3527, 0.3455, 0.5759], ["O", 0.2224, 0.9536, 0.5251], ["O", 0.689, 0.5598, 0.5289], ["O", 0.867, 0.3206, 0.7489], ["O", 0.0204, 0.0319, 0.4629], ["O", 0.9338, 0.5672, 0.7312], ["O", 0.8117, 0.2016, 0.9193], ["O", 0.3363, 0.1976, 0.6036], ["O", 0.1663, 0.2702, 0.8038], ["Ga", 0.687, 0.0021, 0.5833], ["La", 0.6719, 0.3356, 0.5275], ["O", 0.765, 0.9479, 0.9494], ["O", 0.7351, 0.4432, 0.806], ["O", 0.7957, 0.0799, 0.6191], ["O", 0.2593, 0.6726, 0.545], ["O", 0.4032, 0.4506, 0.7], ["Ga", 0.2997, 0.58, 0.6928], ["O", 0.2286, 0.2017, 0.464], ["Ga", 0.2077, 0.5643, 0.5913], ["O", 0.8447, 0.2985, 0.6732], ["O", 0.6934, 0.5499, 0.6968], ["O", 0.9418, 0.7611, 0.9633], ["Ga", 0.0714, 0.3831, 0.6571], ["O", 0.1802, 0.6266, 0.7308], ["Ga", 0.6839, 0.7004, 0.5658], ["O", 0.4864, 0.2913, 0.9568], ["O", 0.8642, 0.7397, 0.8786], ["O", 0.0012, 0.9626, 0.9059], ["La", 0.0966, 0.4319, 0.766], ["Ga", 0.9584, 0.6049, 0.8727], ["Ga", 0.9129, 0.0986, 0.8893], ["O", 0.544, 0.7567, 0.5281], ["O", 0.8861, 0.3772, 0.434], ["O", 0.1302, 0.6342, 0.9903], ["O", 0.574, 0.8772, 0.8279], ["O", 0.3557, 0.551, 0.8689], ["O", 0.0585, 0.1781, 0.8775], ["Ga", 0.7183, 0.4576, 0.8593], ["Ga", 0.4202, 0.8859, 0.7967], ["O", 0.1953, 0.4177, 0.5553], ["La", 0.0221, 0.6974, 0.67], ["O", 0.0082, 0.5724, 0.8179], ["O", 0.2743, 0.8904, 0.6303], ["O", 0.7451, 0.926, 0.7655], ["O", 0.3915, 0.0481, 0.6817], ["Ga", 0.1499, 0.0834, 0.4957], ["O", 0.6233, 0.1156, 0.9827], ["O", 0.709, 0.7425, 0.4587], ["O", 0.3839, 0.8725, 0.4306], ["O", 0.0306, 0.0785, 0.671], ["O", 0.9109, 0.3946, 0.5551], ["O", 0.1015, 0.5578, 0.8973], ["O", 0.6233, 0.608, 0.9918], ["O", 0.6371, 0.6048, 0.874], ["O", 0.9922, 0.074, 0.7525], ["O", 0.3688, 0.3756, 0.4326], ["O", 0.7759, 0.0296, 0.863], ["Ga", 0.316, 0.187, 0.8114], ["O", 0.7556, 0.4448, 0.9612], ["O", 0.5707, 0.0088, 0.4576], ["O", 0.6129, 0.3529, 0.8853], ["O", 0.0026, 0.7986, 0.5249], ["O", 0.8746, 0.8455, 0.6947], ["O", 0.5321, 0.9796, 0.6055], ["O", 0.8694, 0.8835, 0.4289], ["O", 0.5957, 0.3231, 0.7396], ["Ga", 0.2478, 0.6304, 0.9054], ["La", 0.2771, 0.5096, 0.4914], ["Ga", 0.1774, 0.7732, 0.7605], ["O", 0.8319, 0.6513, 0.5929], ["O", 0.3345, 0.4633, 0.7844], ["Ga", 0.3452, 0.8766, 0.683], ["Ga", 0.704, 0.9947, 0.8147], ["La", 0.1394, 0.0517, 0.6051], ["O", 0.4574, 0.3604, 0.5335], ["La", 0.5971, 0.1448, 0.9022], ["O", 0.8758, 0.4526, 0.8841], ["O", 0.0083, 0.8022, 0.7685], ["O", 0.5789, 0.6786, 0.6105], ["O", 0.7388, 0.2167, 0.4664], ["Ga", 0.7188, 0.3029, 0.7787], ["O", 0.2136, 0.887, 0.7204], ["Ga", 0.858, 0.4841, 0.5992], ["O", 0.9352, 0.4954, 0.6517], ["O", 0.082, 0.276, 0.6154], ["La", 0.5824, 0.0983, 0.725]]}, "structure_after_r2scan": {"lattice_angstrom": [[10.88, 0.0, 0.0], [0.0, 10.88, 0.0], [0.0, 0.0, 32.542]], "sites_fractional": [["Si", 0.9759, 0.9831, 0.4158], ["Si", 0.2695, 0.2545, 0.4189], ["Si", 0.0005, 0.4687, 0.42], ["Si", 0.2683, 0.7785, 0.42], ["Si", 0.4935, 0.9672, 0.4172], ["Si", 0.7773, 0.277, 0.421], ["Si", 0.4693, 0.4755, 0.4152], ["Si", 0.7714, 0.7676, 0.4135], ["Si", 0.1278, 0.3606, 0.3754], ["Si", 0.3858, 0.119, 0.3787], ["Si", 0.1267, 0.879, 0.3772], ["Si", 0.3647, 0.6247, 0.377], ["Si", 0.628, 0.3754, 0.3786], ["Si", 0.8705, 0.1286, 0.3764], ["Si", 0.6255, 0.8658, 0.372], ["Si", 0.8899, 0.6196, 0.3796], ["Si", 0.9984, 0.246, 0.3334], ["Si", 0.2525, 0.0042, 0.3352], ["Si", 0.0029, 0.7495, 0.3352], ["Si", 0.245, 0.4966, 0.3344], ["Si", 0.5031, 0.2494, 0.3355], ["Si", 0.7479, 0.0012, 0.3337], ["Si", 0.4951, 0.7432, 0.3334], ["Si", 0.7529, 0.504, 0.3362], ["Si", 0.125, 0.125, 0.2925], ["Si", 0.375, 0.375, 0.2925], ["Si", 0.125, 0.625, 0.2925], ["Si", 0.375, 0.875, 0.2925], ["Si", 0.625, 0.125, 0.2925], ["Si", 0.875, 0.375, 0.2925], ["Si", 0.625, 0.625, 0.2925], ["Si", 0.875, 0.875, 0.2925], ["Si", 0.0, 0.0, 0.2507], ["Si", 0.25, 0.25, 0.2507], ["Si", 0.0, 0.5, 0.2507], ["Si", 0.25, 0.75, 0.2507], ["Si", 0.5, 0.0, 0.2507], ["Si", 0.75, 0.25, 0.2507], ["Si", 0.5, 0.5, 0.2507], ["Si", 0.75, 0.75, 0.2507], ["Si", 0.125, 0.375, 0.209], ["Si", 0.375, 0.125, 0.209], ["Si", 0.125, 0.875, 0.209], ["Si", 0.375, 0.625, 0.209], ["Si", 0.625, 0.375, 0.209], ["Si", 0.875, 0.125, 0.209], ["Si", 0.625, 0.875, 0.209], ["Si", 0.875, 0.625, 0.209], ["Si", 0.0, 0.25, 0.1672], ["Si", 0.25, 0.0, 0.1672], ["Si", 0.0, 0.75, 0.1672], ["Si", 0.25, 0.5, 0.1672], ["Si", 0.5, 0.25, 0.1672], ["Si", 0.75, 0.0, 0.1672], ["Si", 0.5, 0.75, 0.1672], ["Si", 0.75, 0.5, 0.1672], ["Si", 0.125, 0.125, 0.1254], ["Si", 0.375, 0.375, 0.1254], ["Si", 0.125, 0.625, 0.1254], ["Si", 0.375, 0.875, 0.1254], ["Si", 0.625, 0.125, 0.1254], ["Si", 0.875, 0.375, 0.1254], ["Si", 0.625, 0.625, 0.1254], ["Si", 0.875, 0.875, 0.1254], ["Si", 0.9927, 0.0057, 0.0824], ["Si", 0.2538, 0.2521, 0.0832], ["Si", 0.0018, 0.4974, 0.0836], ["Si", 0.2471, 0.756, 0.0837], ["Si", 0.4994, 0.9989, 0.0826], ["Si", 0.7537, 0.2471, 0.0829], ["Si", 0.4963, 0.4991, 0.0845], ["Si", 0.7512, 0.7511, 0.0832], ["Si", 0.1365, 0.3833, 0.0407], ["Si", 0.3748, 0.1252, 0.0404], ["Si", 0.1189, 0.8818, 0.0423], ["Si", 0.375, 0.63, 0.0431], ["Si", 0.6206, 0.3693, 0.0446], ["Si", 0.8744, 0.1302, 0.0351], ["Si", 0.6309, 0.88, 0.04], ["Si", 0.8762, 0.6219, 0.0427], ["Si", 0.0301, 0.2468, 0.9992], ["Si", 0.2206, 0.028, 0.0009], ["Si", 0.0156, 0.7339, 0.0029], ["Si", 0.2337, 0.5381, 0.9978], ["Si", 0.5193, 0.2314, 0.9994], ["Si", 0.7288, 0.0167, 0.9929], ["Si", 0.5229, 0.73, 0.0035], ["Si", 0.7249, 0.514, 0.0057], ["O", 0.4702, 0.7572, 0.9571], ["O", 0.0045, 0.331, 0.9574], ["La", 0.1601, 0.1148, 0.7244], ["O", 0.2642, 0.966, 0.9584], ["Ga", 0.8808, 0.9325, 0.7436], ["O", 0.7552, 0.0821, 0.6986], ["O", 0.4339, 0.0062, 0.9011], ["Ga", 0.922, 0.7763, 0.5753], ["O", 0.3635, 0.7168, 0.6781], ["O", 0.4675, 0.9048, 0.7449], ["O", 0.2673, 0.7983, 0.899], ["O", 0.0421, 0.6706, 0.5995], ["Ga", 0.6986, 0.2468, 0.6359], ["O", 0.366, 0.216, 0.7553], ["O", 0.1464, 0.5277, 0.6522], ["Ga", 0.1353, 0.7991, 0.5121], ["Ga", 0.6185, 0.717, 0.8319], ["O", 0.0856, 0.4974, 0.4594], ["La", 0.2005, 0.0163, 0.8808], ["O", 0.2931, 0.0139, 0.8107], ["La", 0.1679, 0.3493, 0.8973], ["Ga", 0.8508, 0.993, 0.6568], ["Ga", 0.8792, 0.8583, 0.9201], ["O", 0.0573, 0.1712, 0.5376], ["O", 0.3023, 0.2248, 0.862], ["La", 0.5187, 0.5314, 0.6403], ["Ga", 0.3862, 0.8772, 0.9314], ["O", 0.6685, 0.1376, 0.5398], ["Ga", 0.4146, 0.3823, 0.7461], ["Ga", 0.8862, 0.1936, 0.7103], ["O", 0.274, 0.7576, 0.798], ["Ga", 0.5942, 0.6529, 0.4865], ["La", 0.615, 0.7451, 0.7346], ["O", 0.2097, 0.7326, 0.4639], ["O", 0.5398, 0.2196, 0.6534], ["O", 0.6749, 0.3949, 0.604], ["O", 0.7238, 0.8799, 0.556], ["O", 0.4992, 0.6629, 0.7941], ["O", 0.5003, 0.5342, 0.4609], ["La", 0.7517, 0.0081, 0.4894], ["Ga", 0.8552, 0.3607, 0.9314], ["La", 0.5108, 0.502, 0.9271], ["O", 0.3348, 0.5049, 0.6022], ["Ga", 0.022, 0.3257, 0.5576], ["La", 0.3819, 0.8369, 0.5683], ["Ga", 0.4211, 0.1199, 0.63], ["O", 0.1292, 0.1403, 0.9838], ["O", 0.6241, 0.1546, 0.7957], ["O", 0.0558, 0.3131, 0.7044], ["O", 0.7385, 0.7025, 0.7921], ["Ga", 0.7877, 0.4541, 0.7057], ["O", 0.9389, 0.8954, 0.6167], ["Ga", 0.8929, 0.6599, 0.7793], ["Ga", 0.3534, 0.5999, 0.8126], ["O", 0.2857, 0.5168, 0.9497], ["Ga", 0.3178, 0.3517, 0.5756], ["O", 0.203, 0.9558, 0.5227], ["O", 0.6611, 0.5687, 0.5306], ["O", 0.8385, 0.3205, 0.7489], ["O", 0.0056, 0.0347, 0.4618], ["O", 0.8994, 0.5668, 0.7307], ["O", 0.804, 0.2079, 0.9192], ["O", 0.2992, 0.2036, 0.6024], ["O", 0.1418, 0.2388, 0.7862], ["Ga", 0.6586, 0.0207, 0.58], ["La", 0.639, 0.3463, 0.5242], ["O", 0.7594, 0.9556, 0.9485], ["O", 0.7191, 0.445, 0.8068], ["O", 0.7625, 0.0946, 0.6176], ["O", 0.2292, 0.6814, 0.5436], ["O", 0.379, 0.4614, 0.6974], ["Ga", 0.2646, 0.5814, 0.6908], ["O", 0.22, 0.2011, 0.4624], ["Ga", 0.1784, 0.5756, 0.5901], ["O", 0.8061, 0.3093, 0.6733], ["O", 0.6635, 0.5657, 0.6943], ["O", 0.9489, 0.7787, 0.9626], ["Ga", 0.0343, 0.3913, 0.6546], ["O", 0.1469, 0.6243, 0.7294], ["Ga", 0.6495, 0.7187, 0.5633], ["O", 0.4742, 0.2954, 0.9571], ["O", 0.8581, 0.744, 0.8797], ["O", 0.9897, 0.9718, 0.9], ["La", 0.0631, 0.4231, 0.7676], ["Ga", 0.9473, 0.6072, 0.8718], ["Ga", 0.9025, 0.1111, 0.886], ["O", 0.5185, 0.7635, 0.52], ["O", 0.8831, 0.3797, 0.432], ["O", 0.1272, 0.64, 0.9889], ["O", 0.5554, 0.882, 0.8286], ["O", 0.3435, 0.5549, 0.8683], ["O", 0.0473, 0.1972, 0.8771], ["Ga", 0.7052, 0.464, 0.8599], ["Ga", 0.401, 0.8864, 0.7963], ["O", 0.1634, 0.4268, 0.5538], ["La", 0.9819, 0.6972, 0.669], ["O", 0.987, 0.5774, 0.8165], ["O", 0.2411, 0.9042, 0.6223], ["O", 0.7268, 0.9308, 0.7658], ["O", 0.3639, 0.0436, 0.6786], ["Ga", 0.1337, 0.0908, 0.4945], ["O", 0.6181, 0.1215, 0.9823], ["O", 0.7096, 0.7326, 0.457], ["O", 0.3819, 0.872, 0.4309], ["O", 0.9939, 0.0888, 0.6685], ["O", 0.8767, 0.4044, 0.5525], ["O", 0.0931, 0.5591, 0.8951], ["O", 0.6174, 0.6151, 0.9909], ["O", 0.6239, 0.611, 0.8748], ["O", 0.9621, 0.0773, 0.7494], ["O", 0.3615, 0.3747, 0.4313], ["O", 0.7617, 0.0467, 0.8602], ["Ga", 0.2929, 0.1913, 0.8069], ["O", 0.7463, 0.4512, 0.9608], ["O", 0.5728, 0.007, 0.4564], ["O", 0.6001, 0.3588, 0.8861], ["O", 0.9736, 0.8142, 0.524], ["O", 0.8421, 0.8517, 0.6938], ["O", 0.4995, 0.0033, 0.5981], ["O", 0.8635, 0.8839, 0.4273], ["O", 0.5766, 0.3379, 0.739], ["Ga", 0.2374, 0.6373, 0.9037], ["La", 0.2693, 0.5132, 0.4921], ["Ga", 0.1548, 0.7738, 0.7568], ["O", 0.7962, 0.6652, 0.5919], ["O", 0.3096, 0.4627, 0.7833], ["Ga", 0.3034, 0.8783, 0.6748], ["Ga", 0.6817, 0.002, 0.8138], ["La", 0.0971, 0.0628, 0.6032], ["O", 0.4204, 0.3686, 0.532], ["La", 0.591, 0.1493, 0.9023], ["O", 0.8623, 0.4589, 0.8846], ["O", 0.985, 0.8032, 0.7663], ["O", 0.5326, 0.7129, 0.6044], ["O", 0.729, 0.2275, 0.4649], ["Ga", 0.6918, 0.3058, 0.7797], ["O", 0.1812, 0.8888, 0.7159], ["Ga", 0.8203, 0.495, 0.596], ["O", 0.9007, 0.5025, 0.6477], ["O", 0.0432, 0.284, 0.6125], ["La", 0.5498, 0.1068, 0.7235]]}, "definitions": "The barrier for holes is the channel's valence edge less the insulator's, and that for electrons is the insulator's conduction edge less the channel's. By our own rule, the glass's valence edge passes over one filled level for every 20 anions, which in oxides usually puts it 0.2 to 0.7 eV under the highest, and with nitrogen can put it further. Its conduction edge passes over up to as many empty levels that are spread over fewer than ten atoms.", "run_times": ["r²SCAN and HSE06 on the channel's crystal in our DFT code (8 atoms): 26 s on 16 vCPUs (Intel Xeon).", "melt, quench and vibrations of the glass with PET-MAD, 6 runs (110 atoms): 2,266 to 2,457 s each on 4 vCPUs (AMD EPYC).", "r²SCAN relaxation of the glass in our DFT code, 6 runs (110 atoms): 172 to 294 s each on 16 vCPUs (AMD EPYC, Intel Xeon).", "levels of the glass in our DFT code, once with HSE06 and twice with dielectric-dependent PBE0, 6 runs (110 atoms): 344 to 837 s each on 16 vCPUs (AMD EPYC, Intel Xeon).", "melt and quench of the insulator on the channel with PET-MAD, 10 runs (229 atoms): 842 to 1,359 s each on 16 vCPUs (AMD EPYC).", "r²SCAN relaxation of the stack in our DFT code, 10 runs (229 atoms): 112 to 418 s each on 16 vCPUs (AMD EPYC, Intel Xeon)."]}